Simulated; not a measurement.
{"formula": "CuTi2(PO4)3", "space_group": "R-3c", "property": "orbital make-up of the electronic states", "method": {"name": "r²SCAN, with Löwdin's projections of the states", "program": "our DFT code", "known_error": "In our tests on 61 crystals, our DFT code and VASP agreed within 0.05 eV on a centre and 1 point on a share nine times in ten, but another choice of orbitals often changes a share by 10 to 60% of itself, and typically moves a centre by 0.1 eV, or by 0.3 for an early metal's d and 0.7 for a metal's p."}, "notes": ["Our DFT code projects the states on free atoms' orbitals, made orthogonal by Löwdin's method, and our own script averages over energy, so counts and shares are approximate.", "A shell's centre is the mean energy of the middle 80% of its filled states, over all its element's atoms, and its marks are the means around their 10% and 90% points. Its count includes its share of the bonds, so a formally empty shell has one too.", "What a shell has below the lowest energy that is counted, as in the 2s bands of N, O and F, is left out, so its count can be short.", "Energies are from the valence-band top, and states are counted down to −12 eV. A shell may have gaps between its marks, so its centre is a mean and needn't be a level. Weight in a distant band can pull a mark far out, and the centre too.", "The shares of the highest filled and the lowest empty state are means over any states that are degenerate with them. Those within 0.3 eV can differ, since a flatter band nearby can outweigh that state.", "The rest of the states lies in shells that aren't named, such as most elements' outer s, or in no orbital, as between the atoms. Most metals' empty p shells aren't projected on, so their neighbours' counts and shares take in part of that weight.", "The remaining notes are on the crystal's structure and ground state.", "r²SCAN binds monovalent Cu in oxides too weakly against divalent Cu and the metal, by about 0.1 eV for each Cu atom in our test against measurement. So it makes Cu₂O unstable against CuO and Cu, though the real one is stable.", "r²SCAN puts Cu's and Ag's filled d levels too high, so such a compound's gap is typically 0.8 to 1.5 eV too narrow, and can close."], "values": {"filled_shells": {"Cu 3d": {"electrons_per_atom": 9.8, "centre_eV": -0.41, "lower_mark_eV": -1.4, "upper_mark_eV": 0.0}, "Ti 3d": {"electrons_per_atom": 1.9, "centre_eV": -6.38, "lower_mark_eV": -9.6, "upper_mark_eV": -3.3}, "P 3p": {"electrons_per_atom": 1.0, "centre_eV": -7.76, "lower_mark_eV": -8.8, "upper_mark_eV": -4.9}, "O 2p": {"electrons_per_atom": 5.0, "centre_eV": -5.49, "lower_mark_eV": -9.0, "upper_mark_eV": -3.1}}, "shares_within_0.3_eV_of_the_valence_band_top_percent": {"Cu 3d": 88, "O 2p": 8, "Ti 3d": 2, "P 3p": 1, "the rest": 2}, "shares_within_0.3_eV_of_the_conduction_band_bottom_percent": {"Ti 3d": 82, "O 2p": 9, "P 3p": 3, "Cu 3d": 2, "the rest": 4}, "shares_of_the_highest_filled_state_percent": {"Cu 3d": 87, "O 2p": 10, "the rest": 2}, "shares_of_the_lowest_empty_state_percent": {"Ti 3d": 84, "O 2p": 9, "P 3p": 1, "the rest": 5}}, "structure": {"cell": {"a": 8.572, "c": 20.879}, "sites": [["Cu", "6b", 0, 0, 0], ["Ti", "12c", 0, 0, 0.1407], ["P", "18e", 0.2891, 0, 0.25], ["O", "36f", 0.0026, 0.1885, 0.19], ["O", "36f", 0.024, 0.1892, 0.9194]], "relaxed_in": "r²SCAN", "starting_structure": "a calculated one from the Materials Project"}, "ground_state": {"method": "r²SCAN", "program": "our DFT code", "energy_above_hull_meV_per_atom": 13, "magnetic_order": "none"}, "run_times": {"this_property": ["Our DFT code, r²SCAN single point with density of states (36 atoms, 5×5×5 k-mesh, 8×8×8 k-mesh for the density of states): 45 s on 16 vCPUs (AMD EPYC)."]}}